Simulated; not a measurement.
{"formula": "Nb2IrGa", "space_group": "Pmmm", "property": "plasma frequency and Fermi velocity", "method": {"name": "r²SCAN", "program": "The DFT code and BoltzTraP2 26.3.1", "known_error": "In our tests on 28 metals, its plasma frequencies missed the measured ones by 13% in the median and were mostly too high, most of all in the magnets Fe and FeSn, at 1.7 and 2.6 times the measured."}, "notes": ["BoltzTraP2 interpolated the bands from 1284 irreducible k-points. The sums over the Fermi surface are at 300 K, without spin–orbit coupling. The plasma frequency is Drude's, unscreened. All electrons are taken to have one mean free path λ, which isn't calculated. Correlations that make electrons heavier are left out."], "values": {"plasma_frequency_eV": 5.79, "rms_fermi_velocity_1e5_m_per_s": 6.23, "resistivity_times_mean_free_path_1e-16_ohm_m2": 9.84, "lowest_plasma_frequency_eV": 5.25, "highest_plasma_frequency_eV": 6.18, "resistivity_times_mean_free_path_along_best_axis_1e-16_ohm_m2": 8.67, "resistivity_times_mean_free_path_along_worst_axis_1e-16_ohm_m2": 12.8}, "structure": {"cell": {"a": 2.855, "b": 4.054, "c": 5.514}, "sites": [["Nb", "2q", 0, 0, 0.2458], ["Ir", "1f", 0.5, 0.5, 0], ["Ga", "1h", 0.5, 0.5, 0.5]], "relaxed_in": "r²SCAN", "starting_structure": "a calculated one from the Alexandria database"}, "ground_state": {"method": "r²SCAN", "program": "dft", "energy_above_hull_meV_per_atom": 62, "magnetic_order": "none"}, "notes_on_the_results": {"notes": ["The plasma frequency is 6.18 eV along c, 5.88 along a and 5.25 along b, with a root mean square of 5.79. On their own k-mesh, these sums have 0.53 states per eV and atom at the Fermi level.", "The resistivity times λ is 8.67 × 10⁻¹⁶ Ω m² along a, 8.99 along c and 12.8 along b, with a harmonic mean of 9.84."]}, "run_times": {"this_property": ["r²SCAN single point with band energies, 4 runs (4 atoms, 672 k-points): from 6 s (bands at 192 k-points) to 10 s (bands at 320 k-points) on 4 vCPUs (AMD EPYC), summing to 33 s.", "r²SCAN single point with band energies (4 atoms, 672 k-points, bands at 1,284 k-points): 6 s on 16 vCPUs (AMD EPYC).", "BoltzTraP2, band interpolation and Boltzmann transport, 3 runs (4 atoms, 4 bands): from 7 s (192 irreducible k-points) to 14 s (1,284 irreducible k-points) on 4 vCPUs (AMD EPYC), summing to 29 s.", "Together these used 5.7 vCPU-minutes."]}}